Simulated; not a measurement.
{"formula": "NbRuPtGa", "space_group": "I-4m2", "property": "orbital make-up of the electronic states", "method": {"name": "r²SCAN, with Löwdin's projections of the states", "program": "our DFT code", "known_error": "In our tests on 61 crystals, our DFT code and VASP agreed within 0.05 eV on a centre and 1 point on a share nine times in ten, but another choice of orbitals often changes a share by 10 to 60% of itself, and typically moves a centre by 0.1 eV, or by 0.3 for an early metal's d and 0.7 for a metal's p."}, "notes": ["Our DFT code projects the states on free atoms' orbitals, made orthogonal by Löwdin's method, and our own script averages over energy, so counts and shares are approximate.", "A shell's centre is the mean energy of the middle 80% of its filled states, over all its element's atoms, and its marks are the means around their 10% and 90% points. Its count includes its share of the bonds, so a formally empty shell has one too.", "Energies are from the Fermi level, and states are counted down to −12 eV, or −17 for Nb 4d, Ga 4s and Ga 4p. A shell may have gaps between its marks, so its centre is a mean and needn't be a level. Weight in a distant band can pull a mark far out, and the centre too.", "Densities of states are of both spins, and are converged to about 5%, except beside narrow peaks and in dips. Those at the Fermi level are averaged over about 0.1 eV, so beside a steep edge they take in its tail.", "The rest of the states lies in shells that aren't named, such as most elements' outer s, or in no orbital, as between the atoms. Most metals' empty p shells aren't projected on, so their neighbours' counts and shares take in part of that weight.", "These states are calculated without spin–orbit coupling, which would split Pt 5d."], "values": {"filled_shells": {"Nb 4d": {"electrons_per_atom": 4.1, "centre_eV": -3.45, "lower_mark_eV": -6.5, "upper_mark_eV": -1.0}, "Ru 4d": {"electrons_per_atom": 7.4, "centre_eV": -2.64, "lower_mark_eV": -5.4, "upper_mark_eV": -1.1}, "Pt 5d": {"electrons_per_atom": 8.8, "centre_eV": -4.46, "lower_mark_eV": -5.9, "upper_mark_eV": -1.9}, "Ga 4s": {"electrons_per_atom": 1.1, "centre_eV": -7.79, "lower_mark_eV": -9.5, "upper_mark_eV": -2.5}, "Ga 4p": {"electrons_per_atom": 2.3, "centre_eV": -4.11, "lower_mark_eV": -6.7, "upper_mark_eV": -1.1}}, "states_at_the_fermi_level_per_eV_per_atom": 0.17, "mean_states_per_eV_per_atom_in_ranges_from_the_fermi_level": {"−1.5 to 0 eV": 0.49, "−0.3 to 0 eV": 0.22, "0 to 0.3 eV": 0.29, "0 to 1.5 eV": 0.79}, "shares_at_the_fermi_level_percent": {"Nb 4d": 43, "Ru 4d": 19, "Pt 5d": 18, "Ga 4p": 13, "Ga 4s": 1, "the rest": 6}, "states_at_the_fermi_level_per_eV_per_atom_of_its_element": {"Nb 4d": 0.3, "Ru 4d": 0.13, "Pt 5d": 0.12, "Ga 4s": 0.004, "Ga 4p": 0.088}}, "structure": {"cell": {"a": 4.016, "c": 7.488}, "sites": [["Nb", "2a", 0, 0, 0], ["Ru", "2c", 0, 0.5, 0.25], ["Pt", "2d", 0, 0.5, 0.75], ["Ga", "2b", 0, 0, 0.5]], "relaxed_in": "r²SCAN", "starting_structure": "a calculated one from the Alexandria database"}, "ground_state": {"method": "r²SCAN", "program": "our DFT code", "energy_above_hull_meV_per_atom": 89, "magnetic_order": "none"}, "notes_on_the_results": {"notes": ["Within 1.5 eV of the Fermi level the density of states, per eV and atom and averaged over about 0.1 eV, is highest (1.34) at +1.15 eV. Within 1.5 eV of the Fermi level it is lowest (0.16) at +0.05 eV."]}, "run_times": {"this_property": ["Our DFT code, r²SCAN single point with density of states (4 atoms, 10×10×10 k-mesh, 19×19×19 k-mesh for the density of states): 33 s on 4 vCPUs (AMD EPYC)."]}}